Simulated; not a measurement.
{"formula": "PtAu3", "space_group": "C2/m", "property": "orbital make-up of the electronic states", "method": {"name": "r²SCAN, with Löwdin's projections of the states", "program": "our DFT code", "known_error": "In our tests on 61 crystals, our DFT code and VASP agreed within 0.05 eV on a centre and 1 point on a share nine times in ten, but another choice of orbitals often changes a share by 10 to 60% of itself, and typically moves a centre by 0.1 eV, or by 0.3 for an early metal's d and 0.7 for a metal's p."}, "notes": ["Our DFT code projects the states on free atoms' orbitals, made orthogonal by Löwdin's method, and our own script averages over energy, so counts and shares are approximate.", "A shell's centre is the mean energy of the middle 80% of its filled states, over all its element's atoms, and its marks are the means around their 10% and 90% points. Its count includes its share of the bonds, so a formally empty shell has one too.", "Energies are from the Fermi level, and states are counted down to −12 eV. A shell may have gaps between its marks, so its centre is a mean and needn't be a level. Weight in a distant band can pull a mark far out, and the centre too.", "Densities of states are of both spins, and are converged to about 5%, except beside narrow peaks and in dips. Those at the Fermi level are averaged over about 0.1 eV, so beside a steep edge they take in its tail.", "These states are calculated without spin–orbit coupling, which would split Au 5d and Pt 5d."], "caution": "Some of these results are doubtful; see the notes after them.", "values": {"filled_shells": {"Pt 5d": {"electrons_per_atom": 9.2, "centre_eV": -2.46, "lower_mark_eV": -5.5, "upper_mark_eV": -0.7}, "Au 5d": {"electrons_per_atom": 9.7, "centre_eV": -4.24, "lower_mark_eV": -6.3, "upper_mark_eV": -1.9}}, "states_at_the_fermi_level_per_eV_per_atom": 0.37, "mean_states_per_eV_per_atom_in_ranges_from_the_fermi_level": {"−1.5 to 0 eV": 0.96, "−0.3 to 0 eV": 0.39, "0 to 0.3 eV": 0.34, "0 to 1.5 eV": 0.29}, "shares_at_the_fermi_level_percent": {"Pt 5d": 35, "Au 5d": 24, "the rest": 41}, "states_at_the_fermi_level_per_eV_per_atom_of_its_element": {"Pt 5d": 0.51, "Au 5d": 0.12}}, "structure": {"cell": {"a": 9.522, "b": 2.912, "c": 4.959, "beta": 100.56}, "sites": [["Pt", "2a", 0, 0, 0], ["Au", "2d", 0, 0.5, 0.5], ["Au", "4i", 0.2532, 0, 0.7536]], "relaxed_in": "r²SCAN", "starting_structure": "a calculated one from the Alexandria database"}, "ground_state": {"method": "r²SCAN", "program": "our DFT code", "energy_above_hull_meV_per_atom": 22, "magnetic_order": "none"}, "notes_on_the_results": {"notes": ["Within 1.5 eV of the Fermi level the density of states, per eV and atom and averaged over about 0.1 eV, is highest (1.68) at −1.20 eV. Within 1.5 eV of the Fermi level it is lowest (0.25) at +0.75 eV.", "The rest of the states lies in shells that aren't named, such as most elements' outer s, or in no orbital, as between the atoms. At the Fermi level it is so large that the named shells are a poor description. Most metals' empty p shells aren't projected on, so their neighbours' counts and shares take in part of that weight."]}, "run_times": {"this_property": ["Our DFT code, r²SCAN single point with density of states (4 atoms, 1,183 k-points, 8,064-point k-mesh for the density of states): 29 s on 16 vCPUs (AMD EPYC)."]}}